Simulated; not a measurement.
{"formula": "C15H14FNO4", "space_group": "Pc", "property": "effective masses", "method": {"name": "r²SCAN+rVV10 without spin–orbit coupling or phonons, as the bare bands' conductivity masses, averaged over each edge's carriers at 300 K", "program": "The DFT code and BoltzTraP2 26.3.1"}, "notes": ["A carrier's mass is the harmonic mean over directions.", "The distance to the next band is the least at one k-point, among the states within 0.1 eV of the edge.", "A density-of-states mass gives the effective density of states at 300 K, and can lie under the conductivity mass where a band isn't parabolic.", "Values are capped at 50 mₑ. A heavier mass is only rough, and the interpolation's noise can make it far too light.", "The remaining notes are on the crystal's structure and ground state.", "In a crystal of molecules, the gap in r²SCAN+rVV10 was typically 35 to 45% narrower than by G₀W₀ in our tests."], "values": {"electron_mass_mₑ": 10, "electron_masses_by_direction_mₑ": {"at 3° from c": 5.0, "along b": 16, "at 3° from the normal to the bc plane": 36}, "electron_density_of_states_mass_mₑ": 5.7, "effective_density_of_conduction_states_at_300_K_per_cm3": 3.4e+20, "conduction_bottom_at": "Γ", "distance_to_the_next_conduction_band_eV": 0.02, "hole_mass_mₑ": 11, "hole_masses_by_direction_mₑ": {"along c": 4.5, "along b": 18, "normal to the bc plane": "over 50"}, "hole_density_of_states_mass_mₑ": 9.3, "effective_density_of_valence_states_at_300_K_per_cm3": 7.1e+20, "valence_top_at": "Γ", "distance_to_the_next_valence_band_eV": 0.0}, "structure": {"cell": {"a": 13.035, "b": 5.81, "c": 8.44, "beta": 101.31}, "sites": [["C", "2a", 0, -0.0045, 0], ["C", "2a", 0.0191, 0.4192, 0.1547], ["C", "2a", 0.0852, 0.0389, 0.1234], ["C", "2a", 0.0951, 0.251, 0.201], ["C", "2a", 0.2696, 0.3583, 0.9865], ["C", "2a", 0.3791, 0.1251, 0.8657], ["C", "2a", 0.4781, 0.1224, 0.7964], ["C", "2a", 0.4954, 0.3159, 0.68], ["C", "2a", 0.5757, 0.2078, 0.9201], ["C", "2a", 0.5835, 0.418, 0.8133], ["C", "2a", 0.6743, 0.0726, 0.9179], ["C", "2a", 0.6906, 0.4055, 0.7723], ["C", "2a", 0.837, 0.1179, 0.8096], ["C", "2a", 0.9246, 0.1645, 0.9511], ["C", "2a", 0.9344, 0.3766, 0.0298], ["H", "2a", 0.0252, 0.4165, 0.7169], ["H", "2a", 0.1444, 0.0925, 0.6589], ["H", "2a", 0.1613, 0.2819, 0.2981], ["H", "2a", 0.1983, 0.2832, 0.917], ["H", "2a", 0.2602, 0.5417, 0.0044], ["H", "2a", 0.2912, 0.2689, 0.1017], ["H", "2a", 0.4289, 0.4274, 0.6389], ["H", "2a", 0.524, 0.2467, 0.5766], ["H", "2a", 0.5658, 0.231, 0.0439], ["H", "2a", 0.568, 0.4133, 0.358], ["H", "2a", 0.8298, 0.0662, 0.2838], ["H", "2a", 0.8508, 0.2056, 0.7013], ["H", "2a", 0.8751, 0.5079, -0.0054], ["H", "2a", 0.992, 0.17, 0.4397], ["O", "2a", 0.3328, 0.0458, 0.3932], ["O", "2a", 0.354, 0.3396, 0.8984], ["O", "2a", 0.6965, 0.1152, 0.4774], ["O", "2a", 0.7315, 0.4581, 0.1957], ["N", "2a", 0.7361, 0.1994, 0.8348], ["F", "2a", 0.4866, 0.0975, 0.2368]], "relaxed_in": "r²SCAN+rVV10", "starting_structure": "a measured one from the Crystallography Open Database"}, "ground_state": {"method": "r²SCAN+rVV10", "program": "dft", "energy_above_hull_meV_per_atom": 246, "magnetic_order": "none"}, "notes_on_the_results": {"notes": ["Holes, whose edge lies at Γ: 4.55 mₑ along c, 17.7 along b and 830 normal to the bc plane, with a harmonic mean of 10.8. Their density-of-states mass, with all bands and valleys, is 9.31 mₑ. At the edge's own wavevector, the next band lies 0.15 eV lower. Among the states within 0.1 eV of the edge, that vertical distance falls to zero.", "The remaining notes are on the crystal's structure and ground state.", "Its volume ends 9% smaller than in the measured structure from which it began. The calculation leaves out thermal and zero-point expansion."], "on_the_method": {"known_error": "We have no test on crystals of molecules or on bands as narrow as its electrons' and holes', whose masses depend strongly on the functional, and whose real carriers often hop as small polarons."}}, "run_times": {"this_property": ["r²SCAN+rVV10 single point with band energies, 5 runs (70 atoms, 18 k-points): from 19 s (bands at 28 k-points) to 3.3 min (bands at 320 k-points) on 16 vCPUs (AMD EPYC), summing to 9.0 min.", "BoltzTraP2, band interpolation and Boltzmann transport (70 atoms, 10 bands, 352 irreducible k-points): 4 s on 4 vCPUs (AMD EPYC).", "Together these used 2.4 vCPU-hours."]}}